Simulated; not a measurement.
{"formula": "Na2MnGa2O6", "space_group": "C2/m", "property": "relaxed structure and formation energy", "method": {"name": "r²SCAN+U (U = 1.7 eV on Mn)", "program": "dft", "known_error": "On oxides and halides with a U in our tests, it missed measured formation enthalpies by 0.03 eV per atom and volumes by 1% on average. Its competing phases and elements may have used any of our builds. Put on one zero, their energies agreed within 0.13 meV per atom in nine of ten, but about one magnetic run in fifty ended in another state."}, "notes": ["A learned potential took the relaxation's first steps, and DFT finished it. No distortion of lower symmetry was looked for, except any that an order of spins or orbitals brings, so the crystal may be unstable against one.", "The hull is built from a list of measured and predicted phases of these elements, in the same method. Most of those were relaxed by a learned potential and then loosely by DFT, which in a few left the potential's cell as it was.", "The energies of the metals with a U, and of O₂, F₂ and Cl₂, each have a shift that is fitted to measured formation enthalpies.", "A label such as O1 counts that element's sites, in the structure's order.", "The formation energy is relative to bcc Na, Mn's fitted energy, α-Ga and O₂'s fitted energy.", "Our list of phases has no other structure of this formula, so none was compared.", "Its gap is called direct or indirect in the zone of the magnetic cell, which is twice as large as the crystal's primitive cell and folds its bands.", "In our tests on oxides, the gap in r²SCAN with a U missed measured ones by 0.5 eV on average, and was about as often too wide as too narrow.", "r²SCAN+U can choose the wrong magnetic order, or give one to a crystal that really has none."], "structure": {"cell": {"a": 5.077, "b": 8.723, "c": 5.696, "beta": 107.34}, "sites": [["Na", "4g", 0, 0.1679, 0], ["Mn", "2c", 0, 0, 0.5], ["Ga", "4h", 0, 0.3347, 0.5], ["O", "4i", 0.2571, 0, 0.3134], ["O", "8j", 0.2216, 0.1633, 0.6887]], "relaxed_in": "r²SCAN+U (U = 1.7 eV on Mn)", "before_relaxation": {"source": "a calculated one from the Alexandria database", "space_group": "C2/m", "cell": {"a": 5.164, "b": 8.86, "c": 5.795, "beta": 107.35}, "sites": [["Na", "4g", 0, 0.1676, 0], ["Mn", "2c", 0, 0, 0.5], ["Ga", "4h", 0, 0.3348, 0.5], ["O", "4i", 0.2577, 0, 0.3137], ["O", "8j", 0.2215, 0.1638, 0.6888]]}}, "values": {"formation_energy_eV_per_atom": -2.073, "energy_above_hull_meV_per_atom": 2, "band_gap_eV": 3.01, "gap_is_direct": false, "least_direct_gap_eV": 3.14, "density_g_per_cm3": 4.64, "volume_Å3_per_atom": 10.95, "magnetic_order": "antiferromagnetic", "kind_of_order_is_decided_in_this_method": true, "net_moment_μB_per_formula_unit": 0.0, "dimensions_of_bonding": 3, "is_polar": false, "nearest_neighbours_Å": {"Mn–O": 1.91, "Ga–O": 1.98, "Na–O": 2.37}, "neighbours": {"Na": "6 O (2 at 2.37, 2 at 2.38 and 2 at 2.41 Å)", "Mn": "6 O (2 at 1.91 and 4 at 1.93 Å) [MnO₆ octahedron, angles 85 to 95°]", "Ga": "6 O (2 at 1.98, 2 at 1.99 and 2 at 2.01 Å) [GaO₆ octahedron, angles 82 to 98°]", "O1": "1 Mn at 1.91 Å, 2 Ga at 1.99 Å and 2 Na at 2.38 Å", "O2": "1 Mn at 1.93 Å, 2 Ga at 1.98 and 2.01 Å and 2 Na at 2.37 and 2.41 Å"}, "shortest_distances_of_other_pairs_Å": {"Ga–Ga": 2.88, "Na–Na": 2.91, "Mn–Ga": 2.92, "Na–Ga": 3.2, "Na–Mn": 3.2}, "lowest_mixture_of_other_formulas": [{"formula": "Na3MnGa3O8", "space_group": "R-3m", "share_of_atoms": 0.779, "formation_energy_eV_per_atom": -2.091, "structure_is_from": "Alexandria"}, {"formula": "Na2Mn3O7", "space_group": "P-1", "share_of_atoms": 0.156, "formation_energy_eV_per_atom": -1.953, "structure_is_from": "the Materials Project"}, {"formula": "Ga2O3", "space_group": "C2/m", "share_of_atoms": 0.065, "formation_energy_eV_per_atom": -2.176, "structure_is_from": "the Materials Project"}], "energy_above_that_mixture_meV_per_atom": 2}, "notes_on_the_results": {"notes": ["Through its 6 O, Na shares edges with 3 Na, 2 Mn and 4 Ga, and corners with 2 Mn and 4 Ga. Through its 6 O, Mn shares edges with 4 Na and 6 Ga, and corners with 4 Na. Through its 6 O, Ga shares edges with 4 Na, 3 Mn and 3 Ga, and corners with 4 Na.", "Occupations of the d shells' natural orbitals, out of 1 for each spin, with U = 1.7 eV on Mn: Mn, majority 1.00 × 2, 0.99, 0.51, 0.50 and minority 0.33 × 2, 0.11, 0.10 × 2."]}, "run_times": {"relaxation_and_ground_state": ["The learned potential PET-OMat, first guess at the structure, which DFT may not use (11 atoms): 9 s on 4 vCPUs (AMD EPYC).", "r²SCAN+U single point, 9 runs: from 9 s (11 atoms, 48 k-points, light settings) to 21 s (22 atoms, 24 k-points, spin-polarised, light settings) on 4 vCPUs (Intel Xeon), summing to 2.2 min.", "r²SCAN+U single point, 4 runs (spin-polarised): from 10 s (22 atoms, 32 k-points, light settings) to 17 s (22 atoms, 180 k-points) on 16 vCPUs (Intel Xeon), summing to 50 s.", "r²SCAN+U relaxation (11 atoms, 84 k-points, spin-polarised, 6 steps): 7 s on 16 vCPUs (Intel Xeon).", "r²SCAN+U single point with band energies, 2 runs (22 atoms, 180 k-points, spin-polarised): 30 s (bands at 36 k-points) and 39 s (bands at 83 k-points) on 16 vCPUs (Intel Xeon).", "Together these used 43 vCPU-minutes."]}}